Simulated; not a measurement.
{"formula": "Hf2ZrIrAu2Al3", "space_group": "Amm2", "property": "relaxed structure and formation energy", "method": {"name": "r²SCAN", "program": "our DFT code", "known_error": "On alloys and other crystals with few anions or none in our tests, it missed measured formation enthalpies by 0.05 eV per atom and volumes by 1.5% on average. Its competing phases and elements may have used any of our builds. Put on one zero, their energies agreed within 0.13 meV per atom in nine of ten, but about one magnetic run in fifty ended in another state."}, "notes": ["A learned potential took the relaxation's first steps, and DFT finished it. No distortion of lower symmetry was looked for, except any that an order of spins or orbitals brings, so the crystal may be unstable against one.", "The values with spin–orbit coupling rest on a further run, with no atom moved. All the others leave it out. In our tests on six compounds, our DFT code and VASP differed by 0.01 eV per atom on average in the coupling's effect on the formation energy.", "The hull is built from a list of measured and predicted phases of these elements, in the same method. Most of those were relaxed by a learned potential and then loosely by DFT, which in a few left the potential's cell as it was.", "In our tests the cohesive energies of 22 transition metals missed by 0.4 eV per atom on average, and a compound carries its elements' errors in proportion.", "The states at the Fermi level are averaged over about 0.1 eV.", "A label such as Al1 counts that element's sites, in the structure's order.", "Our list of phases has no other structure of this formula, so none was compared."], "values": {"formation_energy_eV_per_atom": -0.83, "energy_above_hull_meV_per_atom": 0, "cohesive_energy_eV_per_atom": 5.63, "band_gap_eV": 0.0, "states_at_fermi_level_per_eV_per_atom": 0.43, "unenhanced_sommerfeld_coefficient_mJ_per_K2_per_mol_of_atoms": 1.0, "density_g_per_cm3": 11.51, "volume_Å3_per_atom": 17.88, "magnetic_order": "none", "formation_energy_with_spin_orbit_eV_per_atom": -0.865, "band_gap_with_spin_orbit_eV": 0.0, "states_at_fermi_level_with_spin_orbit_per_eV_per_atom": 0.45, "dimensions_of_bonding": 3, "is_polar": true, "nearest_neighbours_Å": {"Au–Al": 2.6, "Ir–Al": 2.6, "Hf–Ir": 2.73, "Zr–Ir": 2.78}, "neighbours": {"Hf": "1 Ir at 2.73 Å, 4 Au (2 at 2.88 and 2 at 2.89 Å), 6 Al (2 at 3.14, 2 at 3.15 and 2 at 3.16 Å), 2 Zr at 3.51 and 3.54 Å and 2 Hf at 3.52 Å", "Zr": "1 Ir at 2.78 Å, 4 Au at 2.91 Å, 6 Al (2 at 3.11 and 4 at 3.15 Å) and 4 Hf (2 at 3.51 and 2 at 3.54 Å)", "Ir": "6 Al (2 at 2.60 and 4 at 2.62 Å), 2 Hf at 2.73 Å and 1 Zr at 2.78 Å", "Au": "3 Al (1 at 2.60, 1 at 2.61 and 1 at 2.62 Å), 4 Hf (2 at 2.88 and 2 at 2.89 Å) and 2 Zr at 2.91 Å", "Al1": "2 Ir at 2.60 Å, 2 Au at 2.62 Å, 2 Al at 2.80 Å, 2 Zr at 3.11 Å and 4 Hf at 3.16 Å", "Al2": "2 Au at 2.60 and 2.61 Å, 2 Ir at 2.62 Å, 2 Al at 2.79 and 2.80 Å, 4 Hf (2 at 3.14 and 2 at 3.15 Å) and 2 Zr at 3.15 Å"}, "shortest_distances_of_other_pairs_Å": {"Au–Au": 3.85}, "lowest_mixture_of_other_formulas": [{"formula": "Hf3IrAu2Al3", "space_group": "P-62m", "share_of_atoms": 0.667, "formation_energy_eV_per_atom": -0.813, "structure_is_from": "OQMD"}, {"formula": "Zr3IrAu2Al3", "space_group": "P-62m", "share_of_atoms": 0.333, "formation_energy_eV_per_atom": -0.862, "structure_is_from": "OQMD"}], "energy_above_that_mixture_meV_per_atom": -1}, "structure": {"cell": {"a": 4.111, "b": 11.684, "c": 6.7}, "sites": [["Hf", "4d", 0, 0.2039, 0], ["Zr", "2a", 0, 0, 0.3853], ["Ir", "2a", 0, 0, 0.8], ["Au", "4e", 0.5, 0.1686, 0.2952], ["Al", "2b", 0.5, 0, 0.0374], ["Al", "4e", 0.5, 0.1196, 0.6753]], "relaxed_in": "r²SCAN", "before_relaxation": {"source": "a calculated one from the Open Quantum Materials Database", "space_group": "Amm2", "cell": {"a": 4.117, "b": 11.768, "c": 6.74}, "sites": [["Hf", "4d", 0, 0.203, 0], ["Zr", "2a", 0, 0, 0.3876], ["Ir", "2a", 0, 0, 0.8022], ["Au", "4e", 0.5, 0.1691, 0.2956], ["Al", "2b", 0.5, 0, 0.0396], ["Al", "4e", 0.5, 0.1195, 0.6755]]}}, "notes_on_the_results": {"notes": ["The formation energy is relative to hcp Hf, ω-Zr (lower in r²SCAN than its usual form), fcc Ir, fcc Au and fcc Al.", "No lower state came from starting with parallel spins."]}, "run_times": {"relaxation_and_ground_state": ["The learned potential PET-MAD, first guess at the structure, which DFT may not use (9 atoms): 11 s on 4 vCPUs (Intel Xeon).", "Our DFT code, r²SCAN single point, 5 runs (9 atoms): from 14 s (224 k-points, light settings) to 32 s (540 k-points) on 4 vCPUs (AMD EPYC), summing to 2.0 min.", "Our DFT code, r²SCAN relaxation (9 atoms, 240 k-points, 5 steps): 14 s on 16 vCPUs (AMD EPYC).", "Our DFT code, r²SCAN single point with band energies (9 atoms, 288 k-points, bands at 237 k-points): 17 s on 16 vCPUs (AMD EPYC).", "Our DFT code, r²SCAN single point with density of states (9 atoms, 175 k-points, 1,400-point k-mesh for the density of states): 11 s on 16 vCPUs (AMD EPYC).", "Our DFT code, r²SCAN+SOC single point with density of states (9 atoms, 175 k-points, 1,400-point k-mesh for the density of states): 51 s on 16 vCPUs (AMD EPYC).", "Together these used 33 vCPU-minutes."]}}